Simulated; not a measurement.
{"subject": "anatase TiO₂ with Sb on 3.12% of the Ti sites (9.1×10²⁰ cm⁻³)", "series": ["Dopants on 3.12% of the Ti sites of anatase TiO₂ (9.1×10²⁰ cm⁻³)", "Sb on Ti in anatase TiO₂"], "host": {"name": "anatase TiO₂", "space_group": "I4_1/amd", "conventional_vectors_ang": {"a": [3.778, 0.0, 0.0], "b": [0.0, 3.778, 0.0], "c": [0.0, 0.0, 9.58]}, "about": "Its lattice was relaxed beforehand in our DFT code, with r²SCAN.", "conduction_edge_at": "Γ", "valence_edge_at": "0.86 of the way from Γ to X"}, "cell": {"about": "One neutral dopant in a periodic cell with the undoped lattice, so the dopants form an ordered array, all of them substitutional, with no pairs, clusters or compensating defects. It doesn't show whether so much can be dissolved, or how much of it would be active in a real sample. In particular, one neutral dopant can't form a negative DX centre by taking another's electron.", "formula": "Ti31O64Sb", "nearest_dopants_apart_ang": 10.7, "vectors_ang": [[-7.555, -7.555, 0.0], [7.555, -7.555, 0.0], [0.0, -7.555, 9.58]]}, "structure": {"method": "r²SCAN in VASP 6.6.1 (our patched build), on a k-mesh of 3×3×3, through Γ, with our own optimiser. PBEsol first relaxed 6 starts with no symmetry in a cell of 96 atoms: the dopant on its site, with its neighbours moved out or in, with a bond broken in either of two ways, and shaken. r²SCAN then relaxed the lowest few there, each with the symmetry that it nearly had, and the best once more with no symmetry and a bond stretched. A form with less symmetry is taken only if it's lower by about 0.03 eV. In r²SCAN, a dopant whose valence differs from the replaced atom's began with a moment, and unless one is given lost it, or was lower without it. A hybrid's own relaxation, which wasn't run, might trap a carrier that this leaves free.", "site": "Ti site, beside 6 O", "point_group": "-42m", "keeps_the_site's_symmetry": true, "dopant's_move_ang": 0.0, "bonds_ang": ["O 1.956", "O 1.956", "O 1.956", "O 1.956", "O 1.980", "O 1.980"], "the_replaced_atom's_bonds_ang": ["O 1.932", "O 1.932", "O 1.932", "O 1.932", "O 1.988", "O 1.988"], "atoms_near_the_dopant_ang": ["Sb 0.000 0.000 0.000", "O 0.000 -1.912 -0.413", "O 1.912 0.000 0.413", "O -1.912 0.000 0.413", "O 0.000 1.912 -0.413", "O 0.000 0.000 -1.980", "O 0.000 0.000 1.980", "Ti -1.945 0.000 2.458", "Ti 0.000 1.946 -2.458", "Ti 0.000 -1.945 -2.458", "Ti 1.945 0.000 2.458", "Ti 0.000 -3.812 0.028", "Ti -3.812 0.000 -0.028", "Ti 3.812 0.000 -0.028", "Ti 0.000 3.812 0.028", "O 1.895 -1.892 2.812", "O 1.892 -1.895 -2.812", "O -1.895 1.892 2.812", "O -1.892 1.895 -2.812", "O -1.892 -1.895 -2.812", "O -1.895 -1.892 2.812", "O 1.892 1.895 -2.812", "O 1.895 1.892 2.812"]}, "lattice_strain": {"method": "r²SCAN in VASP 6.6.1 (our patched build): the doped cell's stress, less the undoped cell's and corrected for the plane waves' cutoff and the forces left on its atoms, over the host's stiffness. This is the strain that would free the cell, to first order, averaged over the dopant's orientations. It includes the free carriers' own effect. The bands below are at the undoped lattice, and the gap's further change is the undoped host's under this strain, in r²SCAN.", "known_error": "Against measured lattices, for 17 dopants in Si, Ge, diamond, GaAs, GaSb and two oxides, the median error in the strain over the dopants' density was 0.25 Å³, or 9%, with every sign right, which passed our check. In those oxides, Nb's in SrTiO₃ was 1% too large, and Sn's in In₂O₃ 37% too small. It has no layered host.", "mean_linear_strain_percent": 0.165, "by_axis_percent": {"across c": 0.264, "along c": -0.033}, "linear_strain_over_the_dopants'_density_ang3": 1.81, "gap's_further_change_eV": -0.018}, "bands": {"method": "Each method is a self-consistent run in VASP 6.6.1 (our patched build) on the structure above, with a Gaussian smearing of 0.08 eV and no spin–orbit coupling. Our own script unfolds its orbitals by projecting them on the host's Bloch states. A doped cell's band edge is where most of the weight of the host's edge state has gone, so the dopant's own states may lie in the gap beyond it. Where the dopant splits degenerate states, an edge or valley is the mean of those that fold onto one k-point of the cell. Changes are from the same cell with no dopant, and an edge's own shift is against the mean potential at the cores of the host's atoms beyond the dopant's neighbours. A share on an atom is that of the weight within all the atoms' spheres. Carriers count as free where over half of their orbital (or 35%, if that gives a whole number of them) lies on the host's few states nearest the edge, or nearly all on its nearest dozen, and the edge itself holds some. Two filled orbitals that share one such state evenly count as one. The plane waves reach 430 eV, with the PAW files O_GW, Sb_GW and Ti_sv. The undoped host's Fermi surface for that many carriers comes from fine k-meshes of its primitive cell, in the same method, at 0 K, and gives the rigid bands' values. The unfolded band's shift and slope at 4 pairs of k-points then give the values with the dopant, and those with the same carriers in a uniform background in its place. Those points lie away from the array's Bragg planes, on HSE06's surface for the nearest of 0.5, 1, 2 or 3 carriers in the cell. An ordered array also slows an orbital just by mixing in the host's states that it folds nearby, as a random alloy wouldn't. So the slope is divided by that which the same mixture of up to 14 of the nearest would have in the rigid bands. The Fermi level and the edges keep the array's repulsion between those states, except among nearly level ones, whose mean is taken. The optical mass is ne²/ε₀ωp², with ωp unscreened, so a measured plasma edge lies lower by about √ε∞. It has no enhancement by phonons. None of these functionals has the carriers' dynamical screening, which narrows a real doped crystal's gap, and only the hybrid has part of their exchange. The array folds host states near the conduction edge onto each other, and the dopant's self-consistent potential mixes them. The scattering potential is the root-mean-square matrix element between those that first become nearly level, about 0.12 eV from the edge and 0.66 Å⁻¹ apart, times the cell's volume. Where a second band is nearly level at the same wavevector, the mean includes the element with it too, which may be zero by symmetry. In the Born approximation the rate of scattering between them goes as its square. It isn't a mobility, and says nothing of scattering between other states. It's left out where the dopant mixes them strongly with further levels.", "known_error": "The masses missed our check against measured plasma energies: for 10 pairs of host and dopant, HSE06's median error was 32%, and the meta-GGAs' 19 to 34%. In HSE06, Mo in In₂O₃ got no mass, and counts as a miss. P in Ge was within 1%, Sn in In₂O₃ about 10% too light, C in GaAs 45% too heavy, and Nb in SrTiO₃ 65% too light. Two labs' masses for Al in ZnO themselves differ by a factor of 1.8. The rise of the absorption edge, or of the Fermi level over the valence edge, missed our check: for 10 donors in oxides and GaN, HSE06's was always above the measured one, by a median of 0.24 eV, or 82%, and the meta-GGAs' by 0.23 to 0.29 eV. It had the right order in 39 of the 41 pairs of one lab's samples that differ by over 0.05 eV. The gap's narrowing by carriers missed our check: for Si in β-Ga₂O₃ and Zn in GaAs, HSE06 gave only about 12% of that inferred from measurements, and the meta-GGAs about 5%. In our tests on F in ZnO and Al in Si, a cutoff of 620 eV with finer grids moved the meta-GGAs' change of gap, Fermi level and mass by at most 1%. For Al in 54 atoms of Si, a finer k-mesh moved HSE06's by 3%, 1% and under 1%. The array's shape matters. For 147 dopants in two shapes of cell, scaled to one concentration, r²SCAN's change of gap differed by a median of 0.012 eV (28% of it), and for one in ten by over 0.04 eV, or more than its own size. Between two shapes of cell, for 120 donors and acceptors in r²SCAN, the dopant's effect on the Fermi level differed by a median of 0.006 eV (2% of its depth), and for one in ten by over 0.04 eV (9%). Its effect on the mass differed by under 4% of the mass for nine in ten.", "r²SCAN, a meta-GGA": {"k_mesh": "4×4×4, shifted off Γ", "spin": "It was run without spin.", "outcome": "Each dopant gives 1 free electron to the host's conduction band, or 9.1×10²⁰ cm⁻³.", "undoped_gap_eV": 2.548, "gap_change_eV": 0.11, "conduction_edge": {"shift_eV": 0.055, "weight_kept_percent": 95, "on_the_dopant_percent": 0.1}, "valence_edge": {"shift_eV": -0.055, "weight_kept_percent": 99, "on_the_dopant_percent": 0.1}, "free_electrons": {"with_the_dopant": {"fermi_level_above_the_conduction_edge_eV": 0.308, "fermi_level_above_the_valence_edge_eV": 2.966, "optical_mass_in_electron_masses": 0.911, "unscreened_plasma_energy_eV": 1.18}, "undoped_in_a_uniform_background": {"gap_change_eV": 0.042, "fermi_level_above_the_conduction_edge_eV": 0.317, "optical_mass_in_electron_masses": 0.878, "unscreened_plasma_energy_eV": 1.2}, "undoped_with_rigid_bands": {"fermi_level_above_the_conduction_edge_eV": 0.317, "optical_mass_in_electron_masses": 0.876, "optical_mass_by_axis": {"across c": 0.613, "along c": 6.1}, "unscreened_plasma_energy_eV": 1.2, "states_at_the_fermi_level_per_eV_cm3": 5.3e+21}, "rigid_bands'_change_with_spin_orbit_coupling": {"fermi_level's_depth_eV": 0.0, "optical_mass_percent": 0}}, "band_at_the_fermi_surface": {"slope_over_the_undoped_band's": 0.96, "at_each_pair_of_k_points": [0.96, 0.94, 0.97, 0.97], "with_only_the_seven_nearest_put_down_to_the_array": 0.95, "with_the_array's_own_slowing": 0.93, "weight_kept_percent": 94, "on_the_dopant_percent": 0.1, "on_the_replaced_atom_when_undoped_percent": 3.0}, "scattering_potential_for_electrons_eV_ang3": 38.0}, "TASK, a meta-GGA made for band gaps": {"k_mesh": "4×4×4, shifted off Γ", "spin": "It was run without spin.", "outcome": "Each dopant gives 1 free electron to the host's conduction band, or 9.1×10²⁰ cm⁻³.", "undoped_gap_eV": 2.99, "gap_change_eV": 0.124, "conduction_edge": {"shift_eV": 0.065, "weight_kept_percent": 95, "on_the_dopant_percent": 0.1}, "valence_edge": {"shift_eV": -0.058, "weight_kept_percent": 99, "on_the_dopant_percent": 0.1}, "free_electrons": {"with_the_dopant": {"fermi_level_above_the_conduction_edge_eV": 0.295, "fermi_level_above_the_valence_edge_eV": 3.409, "optical_mass_in_electron_masses": 0.943, "unscreened_plasma_energy_eV": 1.16}, "undoped_in_a_uniform_background": {"gap_change_eV": 0.05, "fermi_level_above_the_conduction_edge_eV": 0.303, "optical_mass_in_electron_masses": 0.908, "unscreened_plasma_energy_eV": 1.18}, "undoped_with_rigid_bands": {"fermi_level_above_the_conduction_edge_eV": 0.302, "optical_mass_in_electron_masses": 0.909, "optical_mass_by_axis": {"across c": 0.637, "along c": 6.23}, "unscreened_plasma_energy_eV": 1.18, "states_at_the_fermi_level_per_eV_cm3": 5.5e+21}}, "band_at_the_fermi_surface": {"slope_over_the_undoped_band's": 0.96, "at_each_pair_of_k_points": [0.97, 0.94, 0.97, 0.97], "with_only_the_seven_nearest_put_down_to_the_array": 0.95, "with_the_array's_own_slowing": 0.93, "weight_kept_percent": 94, "on_the_dopant_percent": 0.1, "on_the_replaced_atom_when_undoped_percent": 3.0}, "scattering_potential_for_electrons_eV_ang3": 36.0}, "LAK, a meta-GGA made for gaps and bonding": {"k_mesh": "4×4×4, shifted off Γ", "spin": "It was run without spin.", "outcome": "Each dopant gives 1 free electron to the host's conduction band, or 9.1×10²⁰ cm⁻³.", "undoped_gap_eV": 2.745, "gap_change_eV": 0.108, "conduction_edge": {"shift_eV": 0.051, "weight_kept_percent": 95, "on_the_dopant_percent": 0.1}, "valence_edge": {"shift_eV": -0.057, "weight_kept_percent": 99, "on_the_dopant_percent": 0.1}, "free_electrons": {"with_the_dopant": {"fermi_level_above_the_conduction_edge_eV": 0.299, "fermi_level_above_the_valence_edge_eV": 3.153, "optical_mass_in_electron_masses": 0.939, "unscreened_plasma_energy_eV": 1.16}, "undoped_in_a_uniform_background": {"gap_change_eV": 0.041, "fermi_level_above_the_conduction_edge_eV": 0.308, "optical_mass_in_electron_masses": 0.905, "unscreened_plasma_energy_eV": 1.18}, "undoped_with_rigid_bands": {"fermi_level_above_the_conduction_edge_eV": 0.308, "optical_mass_in_electron_masses": 0.903, "optical_mass_by_axis": {"across c": 0.634, "along c": 6.05}, "unscreened_plasma_energy_eV": 1.18, "states_at_the_fermi_level_per_eV_cm3": 5.4e+21}}, "band_at_the_fermi_surface": {"slope_over_the_undoped_band's": 0.96, "at_each_pair_of_k_points": [0.96, 0.94, 0.97, 0.97], "with_only_the_seven_nearest_put_down_to_the_array": 0.95, "with_the_array's_own_slowing": 0.93, "weight_kept_percent": 94, "on_the_dopant_percent": 0.1, "on_the_replaced_atom_when_undoped_percent": 3.0}, "scattering_potential_for_electrons_eV_ang3": 37.0}, "no_result": {"HSE06": "It wasn't run in this cell."}, "agreement": "The methods agree on the number of free carriers. At the undoped lattice the gap widens in r²SCAN, TASK and LAK. Against the rigid bands', the optical mass changes by no more than 8% in r²SCAN, TASK and LAK."}, "run_times": ["PBEsol relaxation of a doped cell in VASP, 6 runs (96 atoms): 781 to 1,602 s each on 8 vCPUs (AMD EPYC, Intel Xeon).", "r²SCAN relaxation of a doped cell in VASP, 2 runs (96 atoms): 1,397 to 6,734 s each on 32 vCPUs (AMD EPYC).", "r²SCAN bands of the doped cell in VASP (96 atoms): 1,259 s on 32 vCPUs (AMD EPYC).", "r²SCAN stress of the doped cell in VASP (96 atoms): 1,876 s on 32 vCPUs (AMD EPYC).", "r²SCAN stress of the undoped cell in VASP (96 atoms): 2,787 s on 32 vCPUs (AMD EPYC).", "r²SCAN bands of the undoped cell in VASP (96 atoms): 1,508 s on 32 vCPUs (AMD EPYC).", "r²SCAN bands of the undoped cell with carriers in a uniform background in VASP (96 atoms): 1,446 s on 32 vCPUs (Intel Xeon).", "TASK bands of the doped cell in VASP (96 atoms): 2,951 s on 32 vCPUs (Intel Xeon).", "TASK bands of the undoped cell in VASP (96 atoms): 3,319 s on 32 vCPUs (AMD EPYC).", "TASK bands of the undoped cell with carriers in a uniform background in VASP (96 atoms): 8,910 s on 32 vCPUs (AMD EPYC).", "LAK bands of the doped cell in VASP (96 atoms): 1,461 s on 32 vCPUs (AMD EPYC).", "LAK bands of the undoped cell in VASP (96 atoms): 1,827 s on 32 vCPUs (AMD EPYC).", "LAK bands of the undoped cell with carriers in a uniform background in VASP (96 atoms): 1,691 s on 32 vCPUs (AMD EPYC)."]}